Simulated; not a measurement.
{"formula": "Zr6Ru5Zn", "space_group": "Immm", "property": "optical response and colour of a metal", "method": {"name": "r²SCAN", "program": "dft", "known_error": "In our tests on 21 metals, its reflectance near 633 nm missed the measured one by 4 percentage points in the median, but by 19 to 28 in copper, TiN and AuAl₂, and in an earlier test by 38 in VN."}, "notes": ["The spectrum is that of independent particles, without local fields or spin–orbit coupling. The free electrons' damping isn't calculated, but taken as 0.1 eV. The transitions between bands are smeared by 0.1 eV, and their lifetimes, which would smooth peaks and dips, are left out.", "A reflectance is a flat surface's at normal incidence, and the colour is that of its mirror reflection in daylight. They and ε are means over polarisations. The film is free-standing and has that mean ε, and the sunlight is AM1.5G. The sphere is far smaller than the wavelength, and a value for a range is a mean over photon energy. The dip is the lowest clear local minimum from 390 to 750 nm, and its place is only rough.", "The lowest plasmon is taken as the first energy at which ε₁ rises through zero with an ε₂ under 2, or under 5 if that zero is sharp. The strongest peak of energy loss can lie far higher. Over 8 eV ε₁ often grazes zero, so the plasmon can be many eV wide, and another zero could have counted. Its energy hasn't been tested against measurement."], "structure": {"cell": {"a": 4.623, "b": 6.543, "c": 13.895}, "sites": [["Zr", "4g", 0, 0.2462, 0], ["Zr", "8l", 0, 0.2512, 0.3319], ["Ru", "2b", 0, 0.5, 0.5], ["Ru", "4i", 0, 0, 0.1671], ["Ru", "4j", 0.5, 0, 0.3341], ["Zn", "2c", 0.5, 0.5, 0]], "relaxed_in": "r²SCAN", "starting_structure": "a calculated one from the Alexandria database"}, "values": {"unscreened_plasma_energy_of_free_electrons_eV": 3.25, "least_unscreened_plasma_energy_over_polarisations_eV": 3.0, "polarisation_of_plasmon_and_onset": "along a", "lowest_plasmon_eV": 12.86, "interband_onset_eV": null, "reflectance_percent": {"450 nm": 48, "550 nm": 50, "633 nm": 53, "650 nm": 53}, "permittivity_at_633_nm": {"ε1": 4.6, "ε2": 23}, "dip_in_reflectance": {"wavelength_nm": 480, "reflectance_percent": 48}, "interband_ε2": {"0.5 eV": 56, "0.75 eV": 40, "1 eV": 37, "1.25 eV": 37, "1.5 eV": 27, "2 eV": 22, "3 eV": 20, "5 eV": 14}, "colour_CIELAB": {"L*": 76, "a*": 2, "b*": 2, "C*": 3}, "sunlight_absorbed_by_an_opaque_piece_percent": 44, "daylight_through_a_10_nm_film_percent": 22, "width_of_hyperbolic_range_eV": 0.0, "absorption_of_a_small_sphere_in_water_um2_per_um3": {"400 to 700 nm": 11, "700 to 1350 nm": 4.6}, "mean_interband_ε2_from_800_to_2500_nm": 38}, "ground_state": {"method": "r²SCAN", "program": "dft", "energy_above_hull_meV_per_atom": 36, "magnetic_order": "none"}, "notes_on_the_results": {"notes": ["The free electrons' plasma energy is 3.25 eV (3.6 along a, 3.2 along b and 3.0 along c). The plasmon is given for light polarised along a, where the crystal conducts best. That polarisation's ε₁ first rises through zero at 0.75 eV, but with an ε₂ of 41 that is too damped to count as a plasmon. The lowest zero that is sharp, or has little loss, is the plasmon at 12.86 eV.", "For light polarised along a, the ε₂ of the transitions between bands is already over 1 at 0.3 eV, the lowest energy that is looked at, so no onset is given. A clear window, in which it stays under 1 just above the plasmon, is looked for only where the plasmon lies under 5 eV.", "At 633 nm, depending on the polarisation, it reflects 51% along a, 54% along b and 53% along c, a contrast of 2 points by the unrounded values.", "The absorption of a small sphere of it in water has no strong, clear peak between 0.5 and 5 eV, but rises to 38 μm² per μm³ by 5 eV. The sphere's plasmon needs ε₁ near −3.5 and a small ε₂.", "From 1.32 eV to 1.59 eV, ε₁ is negative for one polarisation and positive for another, and that is the widest of several such stretches. But to count as hyperbolic it has to be larger in size than ε₂ in both, and no such range is 0.05 eV wide. Within that stretch it comes nearest at 1.45 eV, where ε is −3.3 + 30i along a, 3.2 + 29i along b and 0.04 + 29i along c."]}, "run_times": {"this_property": ["r²SCAN single point with independent-particle optics (12 atoms, 320 k-points, 160-point k-mesh for the optics, 201 bands, k·p interpolation between the k-points): 6.3 min on 4 vCPUs (Intel Xeon)."]}}